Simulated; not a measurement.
{"formula": "Ni2CoSe4", "space_group": "C2/m", "property": "electron–phonon coupling and superconductivity", "method": {"name": "An attempt at harmonic phonons and their coupling to the electrons by linear response in r²SCAN, without spin–orbit coupling, and then at the isotropic Eliashberg equations, with an assumed μ* of 0.13, the conventional value (arXiv:cond-mat/9604124), which we take at the phonons' root mean square energy", "program": "dft", "known_error": "In our tests on 39 superconductors it gave 0.3 to 5.5 times the measured transition temperature, and typically 1.3 times, on 20 its λ was typically 1.5 times the value inferred from experiment, and a few metals that hardly superconduct, or don't, got transitions of up to 12 K."}, "notes": ["Spin fluctuations are left out, and if they are strong here they would lower the transition, or remove it.", "In our test, V and two compounds of Ni got three to five times their measured transitions, and other crystals that are rich in V, Cr or Ni may too.", "The remaining notes are on the crystal's structure and ground state.", "Without a U, r²SCAN can turn an insulating sulfide or selenide with moments into a metal, as r²SCAN did GaV₄S₈ in our tests, though most such metals had no gap in HSE06 either.", "r²SCAN can give a metal moments that are too large, or that the real one lacks, and can choose the wrong order."], "caution": "Some of these results are doubtful; see the notes after them.", "values": {"electron_phonon_coupling_lambda": null, "superconducting_temperature_K": null}, "structure": {"cell": {"a": 11.957, "b": 3.628, "c": 6.164, "beta": 119.15}, "sites": [["Ni", "4i", 0.2649, 0, 0.285], ["Co", "2a", 0, 0, 0], ["Se", "4i", 0.117, 0, 0.4489], ["Se", "4i", 0.3681, 0, 0.0246]], "relaxed_in": "r²SCAN", "starting_structure": "a calculated one from the Materials Cloud three-dimensional crystals database, as copied in the data set Massive Atomic Diversity"}, "ground_state": {"method": "r²SCAN", "program": "dft", "energy_above_hull_meV_per_atom": 69, "magnetic_order": "antiferromagnetic"}, "notes_on_the_results": {"notes": ["No value is given. The ground state has moments, which a run in PBEsol didn't keep, and this calculation is of the crystal without them.", "The run's numbers follow all the same. They may be far off.", "The DFT code relaxed the crystal again in r²SCAN, where its volume is 2.3% smaller. Linear response gave its harmonic phonons and their coupling to the electrons, on a mesh that stands for a supercell 13 Å wide. The electrons' smearing of 0.4 eV, with which the phonons were calculated, can hide a weak charge-density wave. For the sums over the Fermi surface, the phonons and their coupling were interpolated onto a much denser mesh.", "Coupling: λ = 0.43, with 0.62 states per eV per atom at r²SCAN's Fermi level. The phonons that couple have a logarithmic mean of 15.6 meV and a root mean square of 18.7 meV, so λ⟨ω²⟩ = 148 meV². That product goes inversely as the mass of the atoms that move, so it weighs light atoms most, and compares the strength of scattering only between crystals of like masses. The highest phonon is 30.2 meV.", "Phonons under 16.6 meV give half of λ. By wavevector, the 43% of the zone that couples most strongly gives half. The three lowest of the 21 branches give 29%. By the atoms that move, Ni gives 0.12, Co gives 0.06 and Se gives 0.25.", "Transition: the isotropic Eliashberg equations give 0.44 K with an assumed repulsion of μ* = 0.13 at the phonons' root mean square energy, 0.95 K with 0.10 and 0.17 K with 0.16. McMillan's formula gives 0.52 K, and Allen and Dynes's 0.53 K.", "The anisotropic equations, which let the gap vary over the Fermi surface as it can in a clean crystal, and follow the density of states away from the Fermi level, give 0.58 K. At a quarter of that temperature, the middle 90% of the states at the Fermi level have gaps of 0.061 to 0.114 meV, a spread of 66% of their mean. With a transition under 1 K, that spread is unsure, and isn't among the values.", "The coupling makes the electrons 1 + λ = 1.43 times as heavy, and with that their heat capacity over the temperature is γ = 14.60 mJ/(mol K²) per formula unit. The bands alone give a plasma energy of E = 3.6 eV and a Fermi speed of v = 0.36 × 10⁶ m/s, in the mean over directions. Without defects, the London penetration depth is then ħc√(1 + λ)/E = 66 nm. Mitrović's fit gives a superconducting gap of Δ = 0.0673 meV for the isotropic transition, and so a coherence length of ħv/(πΔ(1 + λ)) = 778 nm.", "With an eighth of the points on the mesh for the Fermi surface, λ comes out within 1%, and the transition within 0.1 K. The full mesh's density of states is within 3% of the converged one. The phonons' own mesh wasn't refined. At q = (0, 0, 0.5), q = (0.5, 0.5, 0) and q = (1, 0, −0.5) in the reciprocal axes of the cell that is given, where a distortion would double the primitive cell, the phonons are merely interpolated, so an instability there could be missed.", "The remaining notes are on the crystal's structure and ground state.", "The crystal lies 69 meV per atom above another structure of this formula, one built by analogy with a form of Ni₂CoS₄, in space group Imma.", "In its magnetic order, a distortion strains the crystal by up to 0.4%, which is averaged out in the structure that is given."]}, "run_times": {"this_property": ["r²SCAN single point (7 atoms, 96 k-points): 8 s on 4 vCPUs (AMD EPYC).", "r²SCAN single point (7 atoms, 784 k-points): 11 s on 16 vCPUs (AMD EPYC).", "r²SCAN relaxation (7 atoms, 320 k-points, 6 steps): 12 s on 16 vCPUs (AMD EPYC).", "r²SCAN DFPT electron–phonon coupling with its ground state, Boltzmann resistivity and Eliashberg equations (7 atoms, 432 k-points, 16-point q-mesh, 8,192-point fine k- and q-mesh): 55 min on 60 vCPUs (Intel Xeon).", "Together these used 56 vCPU-hours."]}}